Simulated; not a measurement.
{"formula": "Sr2NiIrAl4", "space_group": "Amm2", "property": "electric field gradients and quadrupole couplings", "method": {"name": "r²SCAN", "program": "our DFT code", "known_error": "These runs use's own PAW data, which differ from the ground state's."}, "notes": ["The gradients are for atoms at rest. Vzz is the tensor's principal value of largest size. A coupling is the size of eQVzz/h, for the isotope's tabulated quadrupole moment Q (Stone, IAEA, INDC(NDS)-0833, 2021). A site's number counts its element's sites in the structure's order.", "Spin–orbit coupling is left out, which can move the gradients at and beside Ir. In our tests it moved some heavy elements' by next to nothing, and Bi's in Bi₂Se₃ by over half."], "caution": "Some of these results are doubtful; see the notes after them.", "structure": {"cell": {"a": 7.237, "b": 4.162, "c": 11.439}, "sites": [["Sr", "2a", 0, 0, 0], ["Sr", "2b", 0.5, 0, 0.0922], ["Ni", "2a", 0, 0, 0.2645], ["Ir", "2b", 0.5, 0, 0.8244], ["Al", "4c", 0.182, 0, 0.7299], ["Al", "4c", 0.3068, 0, 0.3573]], "relaxed_in": "r²SCAN", "starting_structure": "a calculated one from the Open Quantum Materials Database"}, "values": {"sites": {"Sr1": {"Vzz_1e21_V_per_m2": -7.04, "asymmetry": 0.84, "isotope": "87Sr", "quadrupole_coupling_size_MHz": 51.9, "highest_NQR_line_MHz": 8.13}, "Sr2": {"Vzz_1e21_V_per_m2": -9.22, "asymmetry": 0.6, "isotope": "87Sr", "quadrupole_coupling_size_MHz": 68.0, "highest_NQR_line_MHz": 11.0}, "Ni": {"Vzz_1e21_V_per_m2": 2.53, "asymmetry": 0.84, "isotope": "61Ni", "quadrupole_coupling_size_MHz": 9.91, "highest_NQR_line_MHz": 5.5}, "Ir": {"Vzz_1e21_V_per_m2": 22.5, "asymmetry": 0.3, "Vzz_axis": "along c", "isotope": "191Ir", "quadrupole_coupling_size_MHz": 444, "highest_NQR_line_MHz": 225}, "Al1": {"Vzz_1e21_V_per_m2": 3.56, "asymmetry": 0.23, "isotope": "27Al", "quadrupole_coupling_size_MHz": 12.6, "highest_NQR_line_MHz": 3.74}, "Al2": {"Vzz_1e21_V_per_m2": 3.65, "asymmetry": 0.25, "isotope": "27Al", "quadrupole_coupling_size_MHz": 12.9, "highest_NQR_line_MHz": 3.83}}}, "ground_state": {"method": "r²SCAN", "program": "our DFT code", "energy_above_hull_meV_per_atom": null, "magnetic_order": "none"}, "notes_on_the_results": {"notes": ["By Löwdin's projections in our DFT code, Ir's d orbitals hold 8.27 electrons, and dxy + dx²−y² − (dxz + dyz)/2 − dz² is −0.11, with z along the axis of Vzz. These counts move charge from anions to cations, so they compare only between sites with like neighbours, and to about 0.03 electron. A positive imbalance makes Vzz more positive, but uneven p orbitals, which aren't counted, often outweigh it.", "The gradient at Ir is less sure than the known error says.", "The gradient at Ni is less sure than the known error says. In our repeats of gradients over 0.3 × 10²¹ V/m² that passed our other checks, our DFT code's and VASP's sizes differed by over a quarter at 17 of 48 sites of Ni, against 4% of the sites of most other elements.", "At Sr1, Sr2, Ni, Al1 and Al2, a coarser mesh of k-points may change the gradient by up to a quarter, or by 0.04 × 10²¹ V/m² where it is small.", "Where the asymmetry is near 1, Vzz's sign and axis say little.", "The remaining notes are on the crystal's structure and ground state.", "We don't give the energy above the hull, which is in doubt."]}, "run_times": {"this_property": ["Our DFT code, r²SCAN single point with electric field gradients (8 atoms, 2,400 k-points): 5.0 min on 4 vCPUs (Intel Xeon).", "Our DFT code, r²SCAN single point with electric field gradients on a coarser k-mesh as a check (8 atoms, 1,080 k-points): 62 s on 4 vCPUs (Intel Xeon).", "Our DFT code, r²SCAN single point (8 atoms, 540 k-points): 29 s on 4 vCPUs (AMD EPYC).", "Together these used 26 vCPU-minutes."]}}